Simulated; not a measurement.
{"material": "amorphous SiO₂/largely crystalline HfO₂ with an oxide layer of 75% Ca and 25% In", "family": "dipole layers between amorphous silica and largely crystalline hafnia", "design": {"dopant": "In", "codopant": "Ca", "share": 75}, "added_cations_1e14_per_cm2": {"Ca": 5.44, "In": 1.81}, "method": "Learned potentials made this structure. NEP89 quenched the two films, and PET-MAD relaxed them, and then, with every mass set to 25 u, melted the middle of the stack at 5000 K, held it at 3200 K for 4.5 ps, cooled it to 1400 K in 9 ps and then to 100 K, and relaxed it. r²SCAN at 500 eV (PAW, Γ point, dipole correction) then relaxed it for up to 12 steps, towards 0.12 eV/Å. Atoms tagged 0 stayed where the potentials put them, and those tagged 2 moved as one body. The undoped stacks' and crystalline oxides' values were calculated beforehand in the DFT code, with the same PAW files. A threshold shift is the vacuum step of a blank, which is the same stack with a layer of HfO₂, less this stack's.", "check_against_measurements": "This method missed its check: for six elements, differences between mean shifts were 0.32 V off, where 0.25 was allowed and predicting no change gives 0.44. That supports a large change's direction, and not its size. The other quantities are unchecked. No measured shift was compared for Ca. No measured shift was compared for In.", "limits": "There is no silicon channel, gate metal or fixed charge, and the layer was put at the interface by hand. The potentials have no explicit long-range electrostatics. PET-MAD's energies favour large dipoles more than r²SCAN's do, so it probably exaggerates differences between layers. The slab's free faces can set its gap. The melt's height is fixed by an assumed volume for each oxide, which the added thickness mostly repeats.", "note": "This is one small glass. Its step scatters from glass to glass by 0.6 to 1.2 V, depending on the layer, so only the mean of many is a prediction. A state's shares are as the DFT code divides it among the atoms, and another division would give other shares.", "zero_of_the_shifts": "The blank only adds HfO₂ to HfO₂, which should shift nothing, yet its vacuum step lies 0.26 ± 0.05 V from that of the stack with no layer, for an unknown cause. So the zero of these shifts is unsure by about that much, and those from the blank were mostly more negative than the measured ones.", "threshold_shift_of_all_cells_V": {"mean": -0.703, "standard_error": 0.071, "cells": 127, "mean_from_the_stack_with_no_layer": -0.442}, "r2SCAN": {"vacuum_step_hafnia_less_silica_eV": 0.72, "slab_gap_eV": 2.936, "highest_filled_state_shares": {"Si": 0.0, "O": 0.96, "Hf": 0.04, "Ca": 0.0, "In": 0.0}, "lowest_empty_state_shares": {"Si": 0.36, "O": 0.58, "Hf": 0.01, "Ca": 0.02, "In": 0.03}, "threshold_shift_V": -2.32, "largest_force_left_eV_per_angstrom": 0.056, "dopants": {"Ca": {"effective_coordination_number": 5.0, "oxygen_bond_angstrom": 2.347, "share_of_its_oxygens_on_Si": 0.52, "share_of_its_oxygens_on_Hf": 0.66}, "In": {"effective_coordination_number": 4.83, "oxygen_bond_angstrom": 2.115, "share_of_its_oxygens_on_Si": 0.4, "share_of_its_oxygens_on_Hf": 0.8}}, "Si_O_Si_bridges": 40, "oxygens_on_one_Si": 16, "O_O_bonds": 0}, "structure_from_the_learned_potentials": {"cell_angstrom": [10.5, 10.5, 29.0], "elements": "Si Si Si Si O Si O O O O O O O O Si O Si O O O O Si Si O Si O Si Si O Si O Si O O Si O O Si Si O Si O O O Si O Si O O O O O O O O Si O O O Si O O O O O O Si O O O Si O O O O Hf Hf Hf O O Hf O Hf O Hf O O Hf O O Hf Hf O O Hf Hf O O Hf Hf O O O O Hf O O Hf O Hf O O Hf O O O O O O O Hf O O O O Hf Hf O O O O O Hf Hf O O O O O O O O Hf Hf Ca O O Ca Ca O Ca Ca O In O O In O Ca O O", "tags": "10110101010010101001100110010000001010010001110011011111001011010101111012222222211112211112212111111122111221212121221211121121221112221212222211111111111111111", "positions_angstrom": [[8.166, 8.638, 14.517], [0.029, 0.477, 6.459], [4.327, 1.25, 11.218], [1.419, 1.082, 10.109], [0.359, 4.674, 5.82], [0.303, 3.615, 11.377], [9.82, 3.483, 7.842], [8.765, 0.852, 12.576], [0.684, 6.24, 8.03], [7.73, 9.001, 12.897], [0.181, 1.954, 5.808], [3.672, 9.9, 8.112], [10.365, 7.433, 10.164], [10.15, 7.222, 5.831], [5.662, 3.613, 9.436], [7.643, 7.976, 5.909], [10.378, 6.037, 9.381], [6.54, 6.491, 7.707], [8.519, 3.264, 5.539], [4.877, 10.444, 10.382], [2.502, 0.268, 15.329], [5.299, 6.483, 8.719], [2.772, 0.63, 7.51], [4.651, 1.316, 12.763], [8.802, 9.872, 11.924], [7.267, 3.893, 7.762], [9.726, 9.904, 8.98], [2.968, 7.969, 11.867], [4.418, 3.445, 8.211], [9.18, 8.419, 6.336], [9.658, 9.838, 5.66], [4.358, 3.107, 6.64], [4.987, 6.878, 5.628], [2.139, 1.494, 8.738], [0.414, 3.383, 15.935], [1.559, 10.446, 6.668], [4.521, 7.467, 14.631], [0.732, 6.16, 6.4], [6.57, 6.749, 6.119], [5.258, 7.994, 9.327], [3.713, 6.039, 6.291], [9.44, 8.628, 7.955], [3.912, 6.239, 7.895], [5.008, 2.587, 10.503], [4.212, 9.236, 9.514], [6.287, 5.804, 13.271], [8.556, 4.02, 8.716], [9.779, 0.637, 7.904], [9.461, 7.695, 14.672], [10.191, 9.061, 12.195], [2.232, 6.563, 5.898], [0.337, 2.188, 10.57], [5.569, 5.244, 9.771], [8.512, 7.486, 19.067], [7.442, 3.476, 9.931], [10.48, 7.514, 11.796], [7.074, 5.351, 5.468], [8.817, 5.601, 9.039], [9.313, 3.646, 12.091], [9.993, 3.36, 6.231], [0.45, 4.789, 10.247], [2.65, 1.149, 11.191], [3.708, 4.437, 5.943], [0.652, 10.171, 9.792], [3.584, 1.677, 6.551], [8.142, 10.137, 15.127], [7.146, 3.866, 6.137], [1.553, 7.176, 12.128], [3.001, 8.557, 10.358], [8.642, 9.9, 10.256], [4.791, 6.26, 13.533], [5.812, 2.971, 5.907], [3.227, 8.435, 17.36], [0.798, 6.577, 23.479], [7.801, 6.576, 23.472], [4.3, 10.458, 22.001], [6.05, 2.622, 23.102], [7.8, 10.459, 22.003], [6.05, 4.093, 21.709], [9.552, 6.621, 21.516], [9.549, 2.622, 23.108], [5.247, 5.819, 16.538], [2.586, 9.568, 19.121], [9.725, 4.302, 15.107], [5.384, 7.855, 16.57], [6.051, 6.62, 21.516], [9.551, 4.093, 21.717], [2.981, 8.91, 14.876], [7.809, 4.934, 17.258], [4.347, 4.906, 19.881], [3.803, 4.458, 16.026], [7.801, 5.207, 21.998], [7.796, 3.77, 23.529], [9.617, 10.14, 17.9], [0.8, 5.209, 22.004], [5.85, 5.161, 18.696], [7.46, 2.709, 14.591], [1.06, 8.083, 18.878], [9.18, 2.467, 13.72], [1.647, 6.931, 17.295], [1.738, 7.371, 15.358], [5.63, 7.13, 18.577], [2.547, 1.373, 21.519], [2.549, 9.346, 21.718], [9.733, 9.02, 19.456], [4.802, 9.682, 15.549], [3.8, 5.082, 14.098], [0.798, 10.46, 22.004], [6.052, 1.37, 21.518], [6.247, 8.671, 19.668], [2.546, 6.624, 21.52], [1.788, 4.077, 15.423], [4.3, 5.208, 22.0], [8.193, 2.076, 17.726], [4.302, 6.574, 23.474], [4.416, 9.519, 19.917], [9.549, 9.344, 21.712], [4.301, 3.767, 23.527], [5.283, 3.548, 17.53], [6.051, 9.342, 21.712], [4.055, 0.851, 16.525], [6.09, 1.241, 16.366], [7.612, 4.956, 19.808], [0.799, 1.327, 23.479], [2.731, 5.323, 17.545], [9.319, 5.659, 18.998], [2.55, 2.621, 23.104], [7.844, 9.937, 19.93], [7.798, 9.018, 23.529], [0.797, 9.019, 23.53], [0.824, 10.405, 19.912], [0.41, 3.14, 17.511], [7.022, 3.065, 16.574], [2.549, 7.872, 23.106], [4.301, 9.016, 23.528], [0.8, 3.77, 23.532], [6.254, 9.358, 17.781], [7.8, 1.327, 23.478], [2.995, 0.757, 18.2], [4.299, 1.325, 23.473], [2.55, 4.094, 21.715], [9.549, 1.373, 21.522], [6.05, 7.87, 23.102], [9.549, 7.871, 23.102], [10.0, 1.717, 18.993], [3.948, 2.533, 15.496], [0.537, 5.072, 19.818], [1.144, 5.589, 13.84], [2.52, 2.065, 13.772], [4.125, 6.873, 12.133], [6.293, 0.644, 14.094], [2.411, 3.916, 19.303], [9.63, 6.327, 12.399], [7.772, 0.08, 17.137], [1.366, 3.668, 12.549], [0.198, 2.048, 14.944], [8.722, 6.116, 15.781], [10.252, 6.212, 17.241], [7.704, 5.342, 11.718], [2.978, 9.167, 12.93], [7.133, 7.746, 15.486]]}, "structure_after_r2SCAN": {"cell_angstrom": [10.5, 10.5, 29.0], "elements": "Si Si Si Si O Si O O O O O O O O Si O Si O O O O Si Si O Si O Si Si O Si O Si O O Si O O Si Si O Si O O O Si O Si O O O O O O O O Si O O O Si O O O O O O Si O O O Si O O O O Hf Hf Hf O O Hf O Hf O Hf O O Hf O O Hf Hf O O Hf Hf O O Hf Hf O O O O Hf O O Hf O Hf O O Hf O O O O O O O Hf O O O O Hf Hf O O O O O Hf Hf O O O O O O O O Hf Hf Ca O O Ca Ca O Ca Ca O In O O In O Ca O O", "tags": "10110101010010101001100110010000001010010001110011011111001011010101111012222222211112211112212111111122111221212121221211121121221112221212222211111111111111111", "positions_angstrom": [[8.345, 8.703, 14.479], [0.029, 0.477, 6.459], [4.369, 1.226, 11.2], [1.445, 1.057, 10.112], [0.359, 4.674, 5.82], [0.361, 3.604, 11.35], [9.82, 3.483, 7.842], [8.907, 0.885, 12.527], [0.684, 6.24, 8.03], [7.833, 9.044, 12.873], [0.181, 1.954, 5.808], [3.672, 9.9, 8.112], [10.381, 7.421, 10.172], [10.15, 7.222, 5.831], [5.661, 3.616, 9.438], [7.643, 7.976, 5.909], [10.386, 6.03, 9.388], [6.54, 6.491, 7.707], [8.519, 3.264, 5.539], [4.929, 10.44, 10.344], [2.702, 0.348, 15.342], [5.299, 6.483, 8.719], [2.772, 0.63, 7.51], [4.731, 1.28, 12.732], [8.894, 9.899, 11.906], [7.267, 3.893, 7.762], [9.726, 9.904, 8.98], [2.988, 8.018, 11.87], [4.418, 3.445, 8.211], [9.18, 8.419, 6.336], [9.658, 9.838, 5.66], [4.358, 3.107, 6.64], [4.987, 6.878, 5.628], [2.139, 1.494, 8.738], [0.599, 3.378, 15.887], [1.559, 10.446, 6.668], [4.678, 7.564, 14.56], [0.732, 6.16, 6.4], [6.57, 6.749, 6.119], [5.26, 7.997, 9.306], [3.713, 6.039, 6.291], [9.44, 8.628, 7.955], [3.912, 6.239, 7.895], [5.02, 2.575, 10.485], [4.223, 9.24, 9.509], [6.346, 5.846, 13.19], [8.556, 4.02, 8.716], [9.779, 0.637, 7.904], [9.672, 7.802, 14.613], [10.279, 9.078, 12.147], [2.232, 6.563, 5.898], [0.376, 2.174, 10.552], [5.56, 5.243, 9.762], [8.818, 7.536, 18.926], [7.447, 3.478, 9.922], [10.525, 7.508, 11.81], [7.074, 5.351, 5.468], [8.817, 5.601, 9.039], [9.376, 3.65, 12.042], [9.993, 3.36, 6.231], [0.485, 4.774, 10.214], [2.696, 1.108, 11.167], [3.708, 4.437, 5.943], [0.667, 10.158, 9.764], [3.584, 1.677, 6.551], [8.331, 10.206, 15.068], [7.146, 3.866, 6.137], [1.605, 7.166, 12.104], [3.0, 8.602, 10.354], [8.657, 9.913, 10.244], [4.875, 6.348, 13.47], [5.812, 2.971, 5.907], [3.472, 8.474, 17.249], [1.072, 6.672, 23.363], [8.075, 6.672, 23.356], [4.575, 10.553, 21.885], [6.324, 2.718, 22.986], [8.074, 10.555, 21.887], [6.324, 4.188, 21.593], [9.826, 6.717, 21.4], [9.823, 2.717, 22.992], [5.449, 5.869, 16.432], [2.832, 9.646, 19.05], [9.968, 4.328, 15.018], [5.591, 7.916, 16.504], [6.325, 6.716, 21.4], [9.825, 4.188, 21.602], [3.136, 8.972, 14.902], [8.037, 4.983, 17.143], [4.603, 4.981, 19.773], [4.033, 4.489, 15.957], [8.075, 5.303, 21.883], [8.07, 3.865, 23.413], [9.878, 10.214, 17.807], [1.074, 5.305, 21.888], [6.11, 5.226, 18.611], [7.642, 2.757, 14.525], [1.322, 8.162, 18.795], [9.354, 2.485, 13.695], [1.893, 6.948, 17.268], [1.94, 7.375, 15.331], [5.867, 7.183, 18.488], [2.821, 1.469, 21.403], [2.823, 9.441, 21.602], [9.991, 9.086, 19.362], [5.001, 9.765, 15.472], [3.868, 5.188, 14.039], [1.072, 10.555, 21.889], [6.326, 1.465, 21.403], [6.495, 8.724, 19.584], [2.82, 6.719, 21.405], [2.018, 3.96, 15.358], [4.574, 5.304, 21.884], [8.395, 2.155, 17.695], [4.576, 6.67, 23.358], [4.677, 9.582, 19.806], [9.823, 9.44, 21.597], [4.575, 3.863, 23.411], [5.503, 3.603, 17.458], [6.325, 9.437, 21.596], [4.307, 0.926, 16.47], [6.336, 1.278, 16.324], [7.877, 5.037, 19.702], [1.074, 1.423, 23.364], [2.947, 5.31, 17.454], [9.594, 5.696, 18.893], [2.824, 2.717, 22.989], [8.1, 10.001, 19.809], [8.073, 9.114, 23.413], [1.071, 9.115, 23.414], [1.08, 10.495, 19.801], [0.558, 3.22, 17.47], [7.233, 3.115, 16.521], [2.823, 7.968, 22.99], [4.575, 9.112, 23.412], [1.074, 3.865, 23.416], [6.502, 9.392, 17.687], [8.074, 1.422, 23.362], [3.27, 0.842, 18.154], [4.573, 1.421, 23.358], [2.824, 4.19, 21.6], [9.823, 1.468, 21.406], [6.324, 7.966, 22.986], [9.823, 7.966, 22.986], [10.197, 1.787, 18.966], [4.26, 2.578, 15.371], [0.841, 5.17, 19.699], [1.405, 5.562, 13.836], [2.662, 2.079, 13.801], [4.188, 6.959, 12.082], [6.441, 0.688, 14.055], [2.7, 3.916, 19.252], [9.669, 6.327, 12.408], [8.015, 0.142, 17.101], [1.431, 3.637, 12.516], [0.328, 2.021, 14.948], [8.972, 6.175, 15.689], [10.506, 6.24, 17.13], [7.779, 5.313, 11.726], [2.98, 9.2, 12.942], [7.326, 7.778, 15.403]]}, "run_times": ["melt and quench of 2 cells with the learned potential PET-MAD, 64 runs (161 atoms): 2,178 to 7,550 s each on 4 vCPUs (AMD EPYC, Intel Xeon).", "r²SCAN relaxation, 127 runs (161 atoms): 115 to 838 s each on 16 vCPUs (AMD EPYC, Intel Xeon).", "HSE06 single point, 4 runs (161 atoms): 594 to 730 s each on 16 vCPUs (AMD EPYC)."]}